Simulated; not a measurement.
{"formula": "K4Cm2(CO3)3F4", "space_group": "C2", "property": "refractive index and optical absorption", "method": {"name": "r²SCAN by independent particles, moved to HSE06's gap, without excitons, local fields, phonons or spin–orbit coupling", "program": "dft", "known_error": "We have no test on magnets, and in our tests on 54 other crystals with direct gaps over 1.2 eV, it missed the refractive index measured below the gap by 3% on average."}, "notes": ["Spin–orbit coupling, which is left out, narrows the band gap by an estimated 0.59 eV, and may move the onsets by as much.", "The onsets share the error of HSE06's gap. We have no test on such magnets, and in our tests on four magnetic dioxides of actinides HSE06 missed the measured gap by 0.3 eV on average.", "The remaining notes are on the crystal's structure and ground state.", "Nearly all the compounds of Cm from which the hull is built are copies of like elements' compounds, so a missing competing phase is likelier than usual.", "The gap in r²SCAN is typically 20 to 30% too narrow, by our tests.", "With spin–orbit coupling a gap in r²SCAN is usually too narrow, so it needn't be nearer the real one than the gap without.", "r²SCAN can choose the wrong magnetic order, or give one to a crystal that really has none."], "structure": {"cell": {"a": 10.482, "b": 9.08, "c": 7.035, "beta": 102.3}, "sites": [["K", "2a", 0, 0, 0], ["K", "2b", 0, 0.1555, 0.5], ["K", "4c", 0.1841, 0.6871, 0.8843], ["Cm", "4c", 0.1455, 0.4965, 0.3547], ["C", "2a", 0, 0.351, 0], ["C", "4c", 0.155, 0.822, 0.3721], ["O", "2a", 0, 0.4928, 0], ["O", "4c", 0.0703, 0.2817, 0.1447], ["O", "4c", 0.0795, 0.7469, 0.2381], ["O", "4c", 0.1523, 0.9617, 0.3778], ["O", "4c", 0.2373, 0.7503, 0.5045], ["F", "4c", 0.0844, 0.4726, 0.6544], ["F", "4c", 0.1951, 0.0115, 0.82]], "relaxed_in": "r²SCAN", "starting_structure": "a guess, made by putting other elements into another crystal's structure, with its cell estimated from like compounds, by learned potentials and a fit to DFT's volumes"}, "values": {"refractive_index_at_long_wavelengths": 1.58, "electronic_permittivity": 2.5, "refractive_index_at_589_nm": 1.59, "refractive_index_at_589_nm_by_polarisation": {"at 32° from a": 1.52, "at 45° from c": 1.63, "along b": 1.63}, "birefringence_at_long_wavelengths": 0.109, "birefringence_at_589_nm": 0.115, "abbe_number": 71, "onset_of_direct_absorption_at_1_per_μm_eV": 6.22, "onset_above_band_gap_eV": 0.07, "onset_of_direct_absorption_at_10_per_μm_eV": 6.58, "direct_absorption_at_589_nm_per_μm": 0, "efficiency_of_an_ideal_solar_cell_0.5_μm_thick_by_direct_absorption_percent": 0.0}, "ground_state": {"method": "r²SCAN", "program": "dft", "energy_above_hull_meV_per_atom": 0, "magnetic_order": "antiferromagnetic"}, "notes_on_the_results": {"notes": ["Every transition is moved up by 1.79 eV, which makes the least direct gap 6.15 eV, as in HSE06. That is also its band gap, to within 0.02 eV.", "The transition across r²SCAN's least direct gap, at Γ, is forbidden or nearly so: its Kane energy 2|p|²/m is under 0.01 eV. No transition at that point up to 3.0 eV higher has a mean Kane energy of 1 eV.", "Some polarisation reaches 1 per μm at 6.19 eV, and at 6.86 eV all of them do, a spread of 0.66 eV. The first polarisation lies at 41° from c and the last along b, 90° apart. In between, the strongest absorption falls back to 0.57 per μm, at 6.72 eV.", "Up to 13 eV, the mean ε₂, smoothed by 0.1 eV, has peaks of 0.27 at 6.6 eV, 1.1 at 8.2 eV and 4.4 at 9.7 eV.", "In a magnet one shift for all transitions is crude, and those within an ion's own shell, which colour many such crystals, are missing. Local fields, which are strong in a molecule or a molecular ion, would lower the index most along its bonds, and can halve the birefringence, though they hardly changed a carbonate's. If p, d or f levels of Cm form a band edge, spin–orbit coupling mixes them, which can brighten a weak or forbidden transition, though not one that parity forbids, and can shrink the spread between polarisations. r²SCAN misplaces the f levels of Cm, so the transitions from or to them are unreliable."]}, "run_times": {"this_property": ["HSE06 single point with band energies (22 atoms, 18 k-points, bands at 7 k-points, spin-polarised): 8.3 min on 16 vCPUs (Intel Xeon).", "r²SCAN single point with independent-particle optics, 2 runs (22 atoms, 120 k-points, spin-polarised): 4.2 min (1 k-point for the optics, 64 empty bands) and 30 min (93 empty bands, k·p interpolation between the k-points) on 16 vCPUs (Intel Xeon).", "Together these used 11 vCPU-hours."]}}